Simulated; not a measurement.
{"formula": "Ti2V3Mn", "space_group": "R-3m", "property": "optical response and colour of a metal", "method": {"name": "r²SCAN", "program": "dft", "known_error": "In our tests on 21 metals, its reflectance near 633 nm missed the measured one by 4 percentage points in the median, but by 19 to 28 in copper, TiN and AuAl₂, and in an earlier test by 38 in VN."}, "notes": ["The spectrum is that of independent particles, without local fields or spin–orbit coupling. The free electrons' damping isn't calculated, but taken as 0.1 eV. The transitions between bands are smeared by 0.1 eV, and their lifetimes, which would smooth peaks and dips, are left out.", "A reflectance is a flat surface's at normal incidence, and the colour is that of its mirror reflection in daylight. They and ε are means over polarisations. The film is free-standing and has that mean ε, and the sunlight is AM1.5G. The sphere is far smaller than the wavelength, and a value for a range is a mean over photon energy.", "The lowest plasmon is taken as the first energy at which ε₁ rises through zero with an ε₂ under 2, or under 5 if that zero is sharp. The strongest peak of energy loss can lie far higher. Over 8 eV ε₁ often grazes zero, so the plasmon can be many eV wide, and another zero could have counted. Its energy hasn't been tested against measurement."], "values": {"unscreened_plasma_energy_of_free_electrons_eV": 3.54, "least_unscreened_plasma_energy_over_polarisations_eV": 3.22, "polarisation_of_plasmon_and_onset": "across c", "lowest_plasmon_eV": 10.3, "interband_onset_eV": null, "reflectance_percent": {"450 nm": 61, "550 nm": 64, "633 nm": 64, "650 nm": 64}, "permittivity_at_633_nm": {"ε1": -0.6, "ε2": 40}, "interband_ε2": {"0.5 eV": 75, "0.75 eV": 57, "1 eV": 40, "1.25 eV": 39, "1.5 eV": 39, "2 eV": 38, "3 eV": 21, "5 eV": 9.7}, "plasmonic_quality_−ε1/ε2_at_633_nm": 0.02, "colour_CIELAB": {"L*": 83, "a*": 1, "b*": 3, "C*": 3}, "sunlight_absorbed_by_an_opaque_piece_percent": 37, "daylight_through_a_10_nm_film_percent": 13, "width_of_hyperbolic_range_eV": 0.0, "absorption_of_a_small_sphere_in_water_um2_per_um3": {"400 to 700 nm": 9.8, "700 to 1350 nm": 3.2}, "mean_interband_ε2_from_800_to_2500_nm": 48}, "structure": {"cell": {"a": 5.1, "c": 11.306}, "sites": [["Ti", "6c", 0, 0, 0.3741], ["V", "9d", 0.5, 0, 0.5], ["Mn", "3a", 0, 0, 0]], "relaxed_in": "r²SCAN", "starting_structure": "a guess, made by putting other elements into another crystal's structure, and relaxing or resizing it with learned potentials"}, "ground_state": {"method": "r²SCAN", "program": "dft", "energy_above_hull_meV_per_atom": 40, "magnetic_order": "none"}, "notes_on_the_results": {"notes": ["The free electrons' plasma energy is 3.54 eV (3.7 across c and 3.2 along c). The plasmon is given for light polarised across c, where the crystal conducts best. That polarisation's ε₁ first rises through zero at 0.89 eV, but with an ε₂ of 42 that is too damped to count as a plasmon. The lowest zero that is sharp, or has little loss, is the plasmon at 10.30 eV.", "For light polarised across c, the ε₂ of the transitions between bands is already over 1 at 0.3 eV, the lowest energy that is looked at, so no onset is given. A clear window, in which it stays under 1 just above the plasmon, is looked for only where the plasmon lies under 5 eV.", "At 633 nm, by axis, ε is −1.5 + 39i across c and 1.2 + 41i along c.", "The absorption of a small sphere of it in water has no strong, clear peak between 0.5 and 5 eV, but rises to 41 μm² per μm³ by 5 eV. The sphere's plasmon needs ε₁ near −3.5 and a small ε₂.", "From 0.37 eV to 0.89 eV, ε₁ is negative for one polarisation and positive for another, and that is the widest of several such stretches. But to count as hyperbolic it has to be larger in size than ε₂ in both, and no such range is 0.05 eV wide. Within that stretch it comes nearest at 0.56 eV, where ε is −21 + 73i across c and 19 + 86i along c."]}, "run_times": {"this_property": ["r²SCAN single point with independent-particle optics (6 atoms, 9×9×9 k-mesh, 97 bands, k·p interpolation between the k-points): 58 s on 4 vCPUs (AMD EPYC)."]}}